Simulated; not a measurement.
{"step": "CH3C(CH3)N* → CH3C(CH2)N* + H*", "face": "Ni(111)", "about": "Part of a network of reactions for the thermal atomic layer deposition of Ni on itself. The slab was cut from the crystal at rev-vdW-DF2's lattice (a = 3.497 Å), and is 6.1 Å thick, with its lowest 50% of atoms held. It's a magnet in rev-vdW-DF2, with up to 0.7 μB on an atom, and the learned potentials that proposed its structures take no spin. In rev-vdW-DF2's tests of this slab with Cl, CO and an adatom, a finer k-mesh than the energies' moved an energy of adsorption by up to 0.01 eV (0.8%), a wider cell (where the site was the same) by 0.007 eV (0.4%), and more held layers by 0.01 eV (0.6%), where the percentages are of those energies' mean size. r²SCAN+rVV10 makes the clean slab a stronger magnet than rev-vdW-DF2 does (0.81 μB an atom against 0.65), and can stand apart on it: counted from CH₄ and H₂, it puts a C atom 0.48 eV higher, against at most 0.13 on the pure metals without spin.", "method": "Plane-wave PAW DFT in our DFT code. rev-vdW-DF2 made the structures and vibrations, from starts that learned potentials proposed, and r²SCAN+rVV10, optB88-vdW and RPBE are single points on those structures. optB88-vdW is close kin to rev-vdW-DF2, so their agreement shows little, and RPBE has no dispersion, so it binds large fragments too weakly. A star marks what is adsorbed. Each fragment is alone in its cell on a clean face, where a film that grows is crowded and rough. Energies are electronic, with no zero-point energy unless they say so. The slab is Ni64, with its lowest 32 atoms held, in a cell of 0.85 nm² by 22.5 Å, with a dipole correction. Its k-mesh is 2×2 shifted for structures and 3×3 shifted for energies, which are extrapolated from a Gaussian smearing of 0.2 eV. Each energy had a search for lower electronic states. rev-vdW-DF2's also tested for a magnet, and the other methods have spin only where it found one. Wavenumbers are with the slab held still, so by the reduced mass the stretch of a bond to one of its atoms is too low, by up to about half where that atom is much the lighter. Reactants and products are each at their lowest found, and apart, from runs that aren't among those timed here. Atoms count as bonded within 1.22 times the sum of their covalent radii plus 0.1 Å, and hollows of different stacking aren't told apart.", "search": "The learned potential PET-MAD began 18 scans and 40 guesses with the bonds half made, and refined the lowest, which it also tried at 24 other places. Another learned potential climbed from 32 copies of the lowest tops. DFT tried 2 of the lowest paths, and a lower one may exist. Moves between sites and conformers are taken to be faster than the step. One calculator jumped between all these structures, which is the likely cause of any warning on its trajectory's energy.", "known_errors": ["Against 15 barriers of small molecules on Ru, Rh, Ir and NiAl, derived from measurements (three are those of functionals that match molecular beams, one of them RPBE), the mean absolute error was 0.41 eV (46% of the mean size) in rev-vdW-DF2, 0.50 (55%) in r²SCAN+rVV10, 0.35 (39%) in optB88-vdW and 0.16 (18%) in RPBE. On average rev-vdW-DF2 put the 7 from the gas 0.56 eV (77%) too low, the 5 splittings on the surface 0.29 eV (31%) too low and the 3 recombinations 0.28 eV (22%) too high. In rev-vdW-DF2, 29 differences between them of over 0.2 eV (0.87 on average) were 58% off, and 86% had the right sign. So rev-vdW-DF2 missed our pass mark (0.2 eV and 25%, with differences under 50% off and 85% right in sign). RPBE met it. Trends between faces are barely tested. No measured case had a halogen, a precursor or a large ligand, or was on Mo or a silicide.", "A random 162 steps were searched again on PET-MAD alone, about three times as hard and from another seed. In rev-vdW-DF2 its top was over 0.1 eV lower (about 14% of a typical barrier) in 24, and that much higher in 11. Only 10 of the lower ones were converged saddles that lead to the products, and those were at most 0.5 eV lower.", "As a test of the program alone, VASP made r²SCAN+rVV10 single points on the same structures for 1099 steps of smaller fragments without spin. Its barriers differed from our DFT code's by a mean 0.004 eV (0.6% of their mean size), and by at most 0.03."], "outcome": "The top is a saddle that was converged on DFT's forces, with a negative curvature along its mode. DFT relaxations from its two sides gave the structures before and after it. Those could stop at 0.05 eV/Å, so either may be a shelf and no true minimum.", "top_above_the_reactants_eV": {"rev-vdW-DF2": 0.82, "r²SCAN+rVV10": 0.87, "optB88-vdW": 0.93, "RPBE": 1.07, "range": "0.25 eV, 27% of their mean size (0.11 eV without RPBE)"}, "reaction_energy_eV": {"rev-vdW-DF2": 0.12, "r²SCAN+rVV10": 0.15, "optB88-vdW": 0.2, "RPBE": 0.39, "range": "0.27 eV, 126% of their mean size (0.08 eV without RPBE)", "signs": "agree"}, "rates": {"about": "By transition-state theory, at kT/h over the highest in free energy of the top and the two sides, with no tunnelling, diffusion or count of equivalent paths. Where two fragments meet, a constant is per site, and is to be multiplied by both coverages. The adsorbate's atoms vibrate harmonically on a rigid slab, with imaginary modes and those under 50 cm⁻¹ raised to that, which understates the entropy of what is loosely bound.", "°C": [200, 300, 400], "forward": {"rev-vdW-DF2_zero_point_change_to_the_top_eV": -0.17, "rev-vdW-DF2_prefactor_over_the_top_at_300_°C_per_s": "1.2e+12", "log10_rate_constant_per_s": {"rev-vdW-DF2": [5.1, 6.3, 7.2], "r²SCAN+rVV10": [4.5, 5.9, 6.8], "optB88-vdW": [3.9, 5.4, 6.4], "RPBE": [2.4, 4.2, 5.4], "range": [2.7, 2.1, 1.8], "range_without_RPBE": [1.2, 0.9, 0.8]}}, "backward": {"rev-vdW-DF2_zero_point_change_to_the_top_eV": -0.03, "rev-vdW-DF2_prefactor_over_the_top_at_300_°C_per_s": "1.0e+13", "log10_rate_constant_per_s": {"rev-vdW-DF2": [5.8, 7.1, 8.1], "r²SCAN+rVV10": [5.6, 7.0, 7.9], "optB88-vdW": [5.5, 6.9, 7.8], "RPBE": [6.0, 7.3, 8.2], "range": [0.5, 0.4, 0.4], "range_without_RPBE": [0.3, 0.2, 0.3]}}}, "in_rev-vdW-DF2": {"apart": {"CH3C(CH3)N*": "C to 1 Ni; N to 3 Ni", "CH3C(CH2)N*": "C to 1 Ni (×2); N to 3 Ni", "H*": "H to 3 Ni"}, "along_the_path": {"before": {"eV_against_the_top_on_the_structures_mesh": -0.84, "parting_C6–H8_Å": 1.1, "bonded": "N to 3 Ni"}, "top": {"eV_against_the_top_on_the_structures_mesh": 0.0, "parting_C6–H8_Å": 1.55, "bonded": "C to 1 Ni (×2); H to 1 Ni; N to 3 Ni"}, "after": {"eV_against_the_top_on_the_structures_mesh": -0.48, "parting_C6–H8_Å": 2.44, "bonded": "C to 1 Ni (×2); H to 3 Ni; N to 3 Ni"}}, "at_the_top": {"bonds_to_the_slab_Å": {"C5–Ni(s)": [2.1], "C6–Ni(s)": [2.15], "H8–Ni(s)": [1.56], "N10–Ni(s)": [1.84, 1.86, 1.94]}, "own_bonds_Å": {"C1–C5": 1.51, "C5–C6": 1.49, "C5–N10": 1.36}, "bader_charge_e": -0.63, "bader_charges_e": {"C1": 0.03, "C5": 0.42, "C6": -0.14, "N10": -1.07}, "work_function_eV": {"clean": 5.33, "with_it": 4.39}, "d_band_centre_of_the_bonded_atoms_when_clean_eV": -1.46, "moment_of_the_cell_μB": {"clean": 41.45, "with_it": 40.25}, "largest_move_of_a_slab_atom_Å": 0.15, "wavenumbers_cm-1": "1000i 116 125 190 204 270 311 333 398 468 533 602 661 828 936 977 1030 1081 1196 1317 1346 1378 1415 1423 1636 2917 2945 2985 3021 3023", "structure_Å": "C1 0.00 0.00 3.03; H2 1.02 0.29 2.74; H3 -0.22 0.42 4.03; H4 -0.06 -1.10 3.11; C5 -1.00 0.51 2.03; C6 -2.43 0.12 2.18; H7 -3.12 0.97 2.30; H8 -2.92 -1.00 1.24; H9 -2.59 -0.62 2.97; N10 -0.70 1.55 1.22; Ni(s) -0.58 0.03 0.03; Ni(s) -3.09 0.09 0.14; Ni(s) -1.88 2.30 0.02; Ni(s) 0.65 2.25 0.14"}}, "run_times": ["a search for a fragment's poses with the learned potential PET-MAD (74 atoms): 416 s on 16 vCPUs (AMD EPYC).", "a search for a step's saddles with the learned potential PET-MAD (74 atoms): 686 s on 16 vCPUs (AMD EPYC).", "rev-vdW-DF2 search for a saddle and its ends in our DFT code, with the learned potential PET-MAD choosing the steps (74 atoms): 1,534 s on 16 vCPUs (Intel Xeon).", "rev-vdW-DF2 relaxation of a slab in our DFT code (64 atoms): 78 s on 16 vCPUs (AMD EPYC).", "rev-vdW-DF2 single point on a slab in our DFT code, with a search for lower electronic states, 3 runs (64 to 74 atoms): 145 to 466 s each on 16 vCPUs (AMD EPYC, Intel Xeon).", "r²SCAN+rVV10 single point on a slab in our DFT code, with a search for lower electronic states, 2 runs (64 to 74 atoms): 550 to 668 s each on 16 vCPUs (Intel Xeon).", "optB88-vdW single point on a slab in our DFT code, with a search for lower electronic states, 2 runs (64 to 74 atoms): 158 to 317 s each on 16 vCPUs (AMD EPYC, Intel Xeon).", "RPBE single point on a slab in our DFT code, with a search for lower electronic states, 2 runs (64 to 74 atoms): 187 to 316 s each on 16 vCPUs (AMD EPYC, Intel Xeon).", "searches for saddles and their ends with a learned potential, and not DFT (74 atoms): 16 s on one shared H100.", "rev-vdW-DF2 force constants of an adsorbate by finite differences in our DFT code, 2 runs (74 atoms): 765 to 789 s each on 16 vCPUs (AMD EPYC)."]}